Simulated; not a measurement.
{"formula": "FeH2P2O7", "space_group": "C2/c", "property": "refractive index and optical absorption", "method": {"name": "r²SCAN+U by independent particles, moved to HSE06's gap, without excitons, local fields, phonons or spin–orbit coupling", "program": "dft", "known_error": "We have no test on magnets, and in our tests on 54 other crystals with direct gaps over 1.2 eV, it missed the refractive index measured below the gap by 3% on average."}, "notes": ["In a magnet one shift for all transitions is crude, and those within an ion's own shell, which colour many such crystals, are missing.", "The onsets share the error of HSE06's gap. In our tests on 44 magnetic insulators of 3d metals, HSE06 missed the measured gap, mostly an edge of absorption, by 0.7 eV on average, and was usually too wide.", "The remaining notes are on the crystal's structure and ground state.", "In our tests on oxides, the gap in r²SCAN with a U missed measured ones by 0.5 eV on average, and was about as often too wide as too narrow.", "r²SCAN+U can choose the wrong magnetic order, or give one to a crystal that really has none."], "structure": {"cell": {"a": 7.083, "b": 7.772, "c": 9.314, "beta": 101.14}, "sites": [["Fe", "4a", 0, 0, 0], ["H", "8f", 0.1978, 0.2974, 0.1388], ["P", "8f", 0.1697, 0.3739, 0.6865], ["O", "4e", 0, 0.5341, 0.25], ["O", "8f", 0.0955, 0.216, 0.6046], ["O", "8f", 0.177, 0.1758, 0.1725], ["O", "8f", 0.2486, 0.0138, 0.8945]], "relaxed_in": "r²SCAN+U (U = 2.5 eV on Fe)", "starting_structure": "a guess, made by putting other elements into another crystal's structure, and relaxing or resizing it with learned potentials"}, "values": {"refractive_index_at_long_wavelengths": 1.63, "electronic_permittivity": 2.67, "refractive_index_at_589_nm": 1.65, "refractive_index_at_589_nm_by_polarisation": {"at 41° from a": 1.61, "at 29° from c": 1.62, "along b": 1.7}, "birefringence_at_long_wavelengths": 0.079, "birefringence_at_589_nm": 0.082, "abbe_number": 69, "onset_of_direct_absorption_at_1_per_μm_eV": 5.96, "onset_above_band_gap_eV": 1.63, "onset_of_direct_absorption_at_10_per_μm_eV": 6.96, "direct_absorption_at_589_nm_per_μm": 0, "efficiency_of_an_ideal_solar_cell_0.5_μm_thick_by_direct_absorption_percent": 0.0}, "ground_state": {"method": "r²SCAN+U", "program": "dft", "energy_above_hull_meV_per_atom": 0, "magnetic_order": "antiferromagnetic"}, "notes_on_the_results": {"notes": ["Every transition is moved up by 0.69 eV, which makes the least direct gap 4.33 eV, as in HSE06. That is also its band gap.", "The transition across r²SCAN+U's least direct gap is forbidden or nearly so: its Kane energy 2|p|²/m is under 0.01 eV. No transition at that point up to 3.0 eV higher has a mean Kane energy of 1 eV.", "Direct absorption that is under 1 per μm, but can still matter in a thick piece, begins at the least direct gap of 4.33 eV.", "Some polarisation reaches 1 per μm at 5.94 eV, and each has done so by 6.36 eV. But they don't all reach it at once until 6.52 eV.", "Up to 11 eV, the mean ε₂, smoothed by 0.1 eV, has a peak of 0.85 at 7.3 eV."]}, "run_times": {"this_property": ["HSE06 single point with band energies (48 atoms, 12 k-points, bands at 6 k-points, spin-polarised): 90 s on 16 vCPUs (Intel Xeon).", "r²SCAN+U single point with independent-particle optics (48 atoms, 72 k-points, 36-point k-mesh for the optics, 280 bands, k·p interpolation between the k-points, spin-polarised): 77 s on 16 vCPUs (AMD EPYC).", "r²SCAN+U single point with independent-particle optics (48 atoms, 72 k-points, 1 k-point for the optics, 94 empty bands, spin-polarised): 2.0 min on 16 vCPUs (Intel Xeon).", "Together these used 77 vCPU-minutes."]}}